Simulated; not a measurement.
{"formula": "ScMg5Pd6", "space_group": "P2/m", "property": "orbital make-up of the electronic states", "method": {"name": "r²SCAN, with Löwdin's projections of the states", "program": "our DFT code", "known_error": "In our tests on 61 crystals, our DFT code and VASP agreed within 0.05 eV on a centre and 1 point on a share nine times in ten, but another choice of orbitals often changes a share by 10 to 60% of itself, and typically moves a centre by 0.1 eV, or by 0.3 for an early metal's d and 0.7 for a metal's p."}, "notes": ["Our DFT code projects the states on free atoms' orbitals, made orthogonal by Löwdin's method, and our own script averages over energy, so counts and shares are approximate.", "A shell's centre is the mean energy of the middle 80% of its filled states, over all its element's atoms, and its marks are the means around their 10% and 90% points. Its count includes its share of the bonds, so a formally empty shell has one too.", "Energies are from the Fermi level, and states are counted down to −12 eV, or −17 for Sc 3d. A shell may have gaps between its marks, so its centre is a mean and needn't be a level. Weight in a distant band can pull a mark far out, and the centre too.", "Densities of states are of both spins, and are converged to about 5%, except beside narrow peaks and in dips. Those at the Fermi level are averaged over about 0.1 eV, so beside a steep edge they take in its tail.", "The d shell of Sc is wide enough to take in part of the neighbours' states, so its weight in the filled states and at the Fermi level can be too high."], "caution": "Some of these results are doubtful; see the notes after them.", "values": {"filled_shells": {"Sc 3d": {"electrons_per_atom": 1.8, "centre_eV": -2.8, "lower_mark_eV": -4.7, "upper_mark_eV": -0.3}, "Pd 4d": {"electrons_per_atom": 9.6, "centre_eV": -3.34, "lower_mark_eV": -4.5, "upper_mark_eV": -2.3}}, "states_at_the_fermi_level_per_eV_per_atom": 0.42, "mean_states_per_eV_per_atom_in_ranges_from_the_fermi_level": {"−1.5 to 0 eV": 0.28, "−0.3 to 0 eV": 0.45, "0 to 0.3 eV": 0.41, "0 to 1.5 eV": 0.4}, "shares_at_the_fermi_level_percent": {"Pd 4d": 22, "Sc 3d": 15, "the rest": 63}, "states_at_the_fermi_level_per_eV_per_atom_of_its_element": {"Sc 3d": 0.77, "Pd 4d": 0.19}}, "structure": {"cell": {"a": 4.506, "b": 6.348, "c": 7.097, "beta": 107.76}, "sites": [["Sc", "1a", 0, 0, 0], ["Mg", "1b", 0, 0.5, 0], ["Mg", "2m", 0.331, 0, 0.6604], ["Mg", "2n", 0.3346, 0.5, 0.6682], ["Pd", "2j", 0.5, 0.2497, 0], ["Pd", "4o", 0.1651, 0.2528, 0.3316]], "relaxed_in": "r²SCAN", "starting_structure": "a calculated one from the Alexandria database"}, "ground_state": {"method": "r²SCAN", "program": "our DFT code", "energy_above_hull_meV_per_atom": 2, "magnetic_order": "none"}, "notes_on_the_results": {"notes": ["Within 1.5 eV of the Fermi level the density of states, per eV and atom and averaged over about 0.1 eV, is highest (0.46) at −0.20 eV. Within 1.5 eV of the Fermi level it is lowest (0.20) at −1.10 eV.", "The rest of the states lies in shells that aren't named, such as most elements' outer s, or in no orbital, as between the atoms. At the Fermi level it is so large that the named shells are a poor description. Most metals' empty p shells aren't projected on, so their neighbours' counts and shares take in part of that weight."]}, "run_times": {"this_property": ["Our DFT code, r²SCAN single point with density of states (12 atoms, 288 k-points, 1,650-point k-mesh for the density of states): 46 s on 16 vCPUs (AMD EPYC)."]}}